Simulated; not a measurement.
{"formula": "Hf2Sb3Te", "space_group": "Cm", "property": "relaxed structure and formation energy", "method": {"name": "r²SCAN+rVV10", "program": "dft", "known_error": "On compounds with a large volume per atom in our tests, it missed measured formation enthalpies by 0.06 eV per atom and volumes by 1.7% on average. Its competing phases and elements may have used any of our builds. Put on one zero, their energies agreed within 0.13 meV per atom in nine of ten, but about one magnetic run in fifty ended in another state."}, "notes": ["A learned potential took the relaxation's first steps, and DFT finished it. No distortion of lower symmetry was looked for, except any that an order of spins or orbitals brings, so the crystal may be unstable against one.", "The values with spin–orbit coupling rest on a further run, with no atom moved. All the others leave it out.", "The hull is built from a list of measured and predicted phases of these elements, in the same method. Most of those were relaxed by a learned potential and then loosely by DFT, which in a few left the potential's cell as it was.", "In our tests the cohesive energies of 22 transition metals missed by 0.4 eV per atom on average, and a compound carries its elements' errors in proportion.", "The states at the Fermi level are averaged over about 0.1 eV.", "A label such as Hf1 counts that element's sites, in the structure's order.", "The formation energy is relative to hcp Hf, rhombohedral Sb and trigonal Te.", "Our list of phases has no other structure of this formula, so none was compared.", "The relaxed crystal is itself among the listed phases, one from the Materials Project."], "structure": {"cell": {"a": 10.51, "b": 3.701, "c": 8.657, "beta": 118.96}, "sites": [["Hf", "2a", 0, 0, 0], ["Hf", "2a", 0.3092, 0, 0.3769], ["Sb", "2a", 0.0067, 0, 0.6582], ["Sb", "2a", 0.3009, 0, 0.7193], ["Sb", "2a", 0.7474, 0, 0.0729], ["Te", "2a", 0.5616, 0, 0.2995]], "relaxed_in": "r²SCAN+rVV10", "before_relaxation": {"source": "a calculated one from the Materials Project", "space_group": "Cm", "cell": {"a": 10.663, "b": 3.692, "c": 8.751, "beta": 119.06}, "sites": [["Hf", "2a", 0, 0, 0], ["Hf", "2a", 0.3098, 0, 0.3761], ["Sb", "2a", 0.0091, 0, 0.6583], ["Sb", "2a", 0.3006, 0, 0.7162], ["Sb", "2a", 0.7476, 0, 0.0709], ["Te", "2a", 0.563, 0, 0.2996]]}}, "values": {"formation_energy_eV_per_atom": -0.602, "energy_above_hull_meV_per_atom": 26, "cohesive_energy_eV_per_atom": 4.65, "band_gap_eV": 0.0, "states_at_fermi_level_per_eV_per_atom": 0.38, "unenhanced_sommerfeld_coefficient_mJ_per_K2_per_mol_of_atoms": 0.91, "density_g_per_cm3": 9.58, "volume_Å3_per_atom": 24.55, "magnetic_order": "none", "formation_energy_with_spin_orbit_eV_per_atom": -0.601, "band_gap_with_spin_orbit_eV": 0.0, "states_at_fermi_level_with_spin_orbit_per_eV_per_atom": 0.39, "dimensions_of_bonding": 3, "is_polar": true, "nearest_neighbours_Å": {"Sb–Sb": 2.87, "Hf–Sb": 2.96, "Hf–Te": 2.99}, "neighbours": {"Hf1": "6 Sb at 2.96 to 3.01 Å, 2 Te at 2.99 Å and 3 Hf (1 at 3.31 and 2 at 3.70 Å)", "Hf2": "5 Sb (2 at 2.96, 1 at 3.01 and 2 at 3.02 Å), 3 Te (2 at 2.99 and 1 at 3.03 Å) and 3 Hf (1 at 3.31 and 2 at 3.70 Å)", "Sb1": "3 Sb (1 at 2.87 and 2 at 3.08 Å) and 3 Hf (2 at 2.96 and 1 at 2.99 Å)", "Sb2": "3 Sb (1 at 2.87 and 2 at 3.08 Å) and 3 Hf (2 at 2.96 and 1 at 3.01 Å)", "Sb3": "5 Hf (2 at 3.00, 1 at 3.01 and 2 at 3.02 Å) and 3 Te (1 at 3.37 and 2 at 3.45 Å)", "Te": "5 Hf (4 at 2.99 and 1 at 3.03 Å) and 3 Sb (1 at 3.37 and 2 at 3.45 Å)"}, "lowest_mixture_of_other_formulas": [{"formula": "HfSb2", "space_group": "Pnnm", "share_of_atoms": 0.5, "formation_energy_eV_per_atom": -0.496, "structure_is_from": "the Materials Project"}, {"formula": "HfSbTe", "space_group": "Immm", "share_of_atoms": 0.5, "formation_energy_eV_per_atom": -0.76, "structure_is_from": "Alexandria"}], "energy_above_that_mixture_meV_per_atom": 26}, "notes_on_the_results": {"notes": ["Through its 2 Te, Hf1 shares edges with 1 Hf and 1 Sb, and corners with 6 Hf (Hf–Te–Hf 76 to 112°) and 4 Sb. Through its 3 Te, Hf2 shares edges with 1 Hf and 3 Sb, and corners with 10 Hf (Hf–Te–Hf 76 to 135°) and 3 Sb. Through its 3 Te, Sb3 shares edges with 4 Hf, and corners with 7 Hf and 6 Sb (Sb–Te–Sb 65 to 109°).", "No lower state came from starting with parallel spins."]}, "run_times": {"relaxation_and_ground_state": ["r²SCAN+rVV10 single point, 4 runs (6 atoms): from 10 s (72 k-points, spin-polarised) to 32 s (640 k-points) on 4 vCPUs, summing to 70 s.", "r²SCAN+rVV10 single point (6 atoms, 240 k-points, spin-polarised, light settings): 3 s on one H100 GPU.", "r²SCAN+rVV10 relaxation, 2 runs (6 atoms): 11 s (240 k-points, 7 steps) and 27 s (640 k-points, 5 steps) on 16 vCPUs (AMD EPYC).", "r²SCAN+rVV10 single point with band energies (6 atoms, 300 k-points, bands at 424 k-points): 89 s on 4 vCPUs (Intel Xeon Platinum 8488C).", "r²SCAN+rVV10 single point with density of states (6 atoms, 135 k-points, 1,080-point k-mesh for the density of states): 37 s on 4 vCPUs (Intel Xeon 6975P-C).", "r²SCAN+rVV10+SOC single point with density of states (6 atoms, 135 k-points, 1,080-point k-mesh for the density of states): 4 s on one H100 GPU.", "Together these used 23 vCPU-minutes and 8 s of an H100."]}}